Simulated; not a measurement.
{"formula": "MgTi2Pd3", "space_group": "P4/mmm", "property": "relaxed structure and formation energy", "method": {"name": "r²SCAN", "program": "dft", "known_error": "On alloys and other crystals with few anions or none in our tests, it missed measured formation enthalpies by 0.05 eV per atom and volumes by 1.5% on average. Its competing phases and elements may have used any of our builds. Put on one zero, their energies agreed within 0.13 meV per atom in nine of ten, but about one magnetic run in fifty ended in another state."}, "notes": ["A learned potential took the relaxation's first steps, and DFT finished it. No distortion of lower symmetry was looked for, except any that an order of spins or orbitals brings, so the crystal may be unstable against one.", "The hull is built from a list of measured and predicted phases of these elements, in the same method. Most of those were relaxed by a learned potential and then loosely by DFT, which in a few left the potential's cell as it was.", "In our tests the cohesive energies of 22 transition metals missed by 0.4 eV per atom on average, and a compound carries its elements' errors in proportion.", "The states at the Fermi level are averaged over about 0.1 eV.", "A label such as Pd1 counts that element's sites, in the structure's order.", "The formation energy is relative to hcp Mg, ω-Ti (lower in r²SCAN than its usual form) and fcc Pd (ferromagnetic in r²SCAN, unlike the real metal; the moments lower that metal by about 10 meV per Pd atom).", "Our list of phases has no other structure of this formula, so none was compared.", "r²SCAN can give a metal moments that are too large, or that the real one lacks, and can choose the wrong order."], "caution": "Some of these results are doubtful; see the notes after them.", "values": {"formation_energy_eV_per_atom": -0.597, "energy_above_hull_meV_per_atom": 12, "cohesive_energy_eV_per_atom": 4.49, "band_gap_eV": 0.0, "states_at_fermi_level_per_eV_per_atom": 0.71, "unenhanced_sommerfeld_coefficient_mJ_per_K2_per_mol_of_atoms": 1.68, "density_g_per_cm3": 7.82, "volume_Å3_per_atom": 15.55, "magnetic_order": "antiferromagnetic", "kind_of_order_is_decided_in_this_method": false, "net_moment_μB_per_formula_unit": 0.0, "dimensions_of_bonding": 3, "is_polar": false, "nearest_neighbours_Å": {"Ti–Pd": 2.74, "Mg–Pd": 2.77}, "neighbours": {"Mg": "8 Pd at 2.77 Å and 4 Mg at 2.90 Å [cuboctahedron]", "Ti": "8 Pd (4 at 2.74 and 4 at 2.78 Å) and 4 Ti at 2.90 Å [cuboctahedron]", "Pd1": "8 Ti at 2.78 Å and 4 Pd at 2.90 Å [cuboctahedron]", "Pd2": "4 Ti at 2.74 Å, 4 Mg at 2.77 Å and 4 Pd at 2.90 Å [cuboctahedron]"}, "shortest_distances_of_other_pairs_Å": {"Mg–Ti": 3.68}, "lowest_mixture_of_other_formulas": [{"formula": "Ti2Pd3", "space_group": "Cmcm", "share_of_atoms": 0.417, "formation_energy_eV_per_atom": -0.616, "structure_is_from": "the Materials Project"}, {"formula": "MgPd", "space_group": "Pm-3m", "share_of_atoms": 0.333, "formation_energy_eV_per_atom": -0.717, "structure_is_from": "the Materials Project"}, {"formula": "Ti2Pd", "space_group": "I4/mmm", "share_of_atoms": 0.25, "formation_energy_eV_per_atom": -0.453, "structure_is_from": "the Materials Project"}], "energy_above_that_mixture_meV_per_atom": 12}, "structure": {"cell": {"a": 2.896, "c": 11.119}, "sites": [["Mg", "1a", 0, 0, 0], ["Ti", "2g", 0, 0, 0.3311], ["Pd", "1d", 0.5, 0.5, 0.5], ["Pd", "2h", 0.5, 0.5, 0.1672]], "relaxed_in": "r²SCAN", "before_relaxation": {"source": "a calculated one from the Alexandria database", "space_group": "P4/mmm", "cell": {"a": 3.078, "c": 10.178}, "sites": [["Mg", "1a", 0, 0, 0], ["Ti", "2g", 0, 0, 0.3319], ["Pd", "1d", 0.5, 0.5, 0.5], ["Pd", "2h", 0.5, 0.5, 0.1752]]}}, "notes_on_the_results": {"notes": ["The magnetic order is undecided, since the lowest states are too close to rank with confidence."]}, "run_times": {"relaxation_and_ground_state": ["The learned potential PET-MAD, first guess at the structure, which DFT may not use (6 atoms): 14 s on 4 vCPUs (AMD EPYC).", "r²SCAN single point, 15 runs: from 10 s (6 atoms, 128 k-points, spin-polarised) to 38 s (6 atoms, 1,152 k-points, spin-polarised) on 4 vCPUs (AMD EPYC), summing to 4.8 min.", "r²SCAN single point, 7 runs (spin-polarised): from 11 s (12 atoms, 256 k-points, light settings) to 67 s (24 atoms, 288 k-points) on 16 vCPUs (AMD EPYC), summing to 2.7 min.", "r²SCAN relaxation, 7 runs (spin-polarised): from 8 s (6 atoms, 392 k-points, 2 steps) to 72 s (24 atoms, 126 k-points, 7 steps) on 16 vCPUs (AMD EPYC), summing to 3.0 min.", "r²SCAN single point, 6 runs (12 atoms, spin-polarised, light settings): from 45 s to 58 s (both of those: 256 k-points) on 4 vCPUs (AMD EPYC), summing to 4.9 min.", "r²SCAN single point with band energies (12 atoms, 576 k-points, bands at 126 k-points, spin-polarised): 30 s on 16 vCPUs (AMD EPYC).", "Together these used 2.3 vCPU-hours."]}}